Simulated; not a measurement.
{"material": "amorphous Al₀.₈Lu₀.₂O₁.₅ on 4H-SiC", "family": "amorphous insulators on GaN and silicon carbide", "design": {"channel": "4H-SiC", "host": "Al", "guest": "Lu", "share": 0.2, "nitrogen": 0}, "what": "one periodic stack of amorphous Al₀.₈Lu₀.₂O₁.₅ and 4H-SiC(0001), with two interfaces", "formula": "Al35Lu9C120H24O78Si120", "method": "Quenched from the melt with the learned potential PET-MAD, and partly relaxed in r²SCAN with the channel's inner planes held. The barriers use this stack's line-up, HSE06 edges for the channel, and dielectric-dependent PBE0 edges for the vibrating glass. The channel is two mirrored halves, whose backs are capped with hydrogen and face each other across a gap.", "check_against_measurements": {"summary": "Barriers for holes were compared with 18 photoemission values from three groups, mostly of simple oxides on GaN. A change of insulator within one group's values was 0.63 eV off, against 1.03 eV for predicting no change, but among the metal oxides alone it was hardly better than predicting no change. Barriers for electrons failed the same check (1.6 eV off, no better than no change), and oxynitrides, the interface's own dipole and the other properties are unchecked.", "properties": {"barrier for holes": {"bar": "missed, with an error in a change of 0.63 eV, where 0.5 was allowed and predicting no change gives 1.03", "least_change_taken_as_resolved": "0.65 eV"}}, "failed": {"barrier for electrons": "an error in a change of 1.63 eV, against a bar of 0.50 and 1.60 for predicting no change"}}, "known_limit": "Against 12 measured cases on GaN and SiC, ten of this method's conduction edges were within about 0.8 eV, as often high as low. MgO's was about 3 eV too low, and that of an oxide of Al and Ti 1.5 eV too high. So a change in the barrier for electrons between insulators was no better than predicting none.", "caveats": ["By our own rule, a cell is partly crystallised if its cations' strongest Bragg peak is over half a perfect crystal's. Glassy ones have 0.15 to 0.4 of it, and some lie between.", "The hybrid's gaps of these glasses can miss those of real films by about 2 eV either way. Silica's is 9.9 eV against a measured 8.9 (Afanas'ev and Stesmans, 2000), and MgO's barriers on GaN are 2.3 eV for holes and 0.1 for electrons, against a measured 1.2 and 2.8 (Supardan and colleagues, 2019)."], "against_photoemission": "This very pair wasn't compared. In the check's Al₂O₃ on 4H-SiC, the insulator's conduction edge over the channel's valence edge is 0.82 eV below one group's measured value, and the barrier for holes is 0.71 eV above one group's measured value. This design may miss by another amount.", "quench_ps": 14.1, "partly_crystallised": false, "strongest_bragg_peak_of_the_cations": 0.255, "barriers_ev": {"electrons": 1.763, "holes": 1.995}, "r2scan_gap_at_one_k_point_ev": 2.934, "largest_force_left_ev_angstrom": 0.065, "structure_from_learned_potential": {"lattice_angstrom": [[9.228, 5.328, 0.0], [-9.228, 5.328, 0.0], [0.0, 0.0, 44.785]], "sites_fractional": [["Si", 0.0011, 0.5041, 0.6115], ["Si", 0.1662, 0.8362, 0.6097], ["Si", 0.0077, 0.0116, 0.6145], ["Si", 0.1719, 0.339, 0.6117], ["Si", 0.339, 0.6688, 0.6116], ["Si", 0.3329, 0.1679, 0.6119], ["Si", 0.5022, 0.5046, 0.6117], ["Si", 0.6658, 0.8438, 0.6137], ["Si", 0.5025, 0.0087, 0.6116], ["Si", 0.6684, 0.3425, 0.613], ["Si", 0.8361, 0.6726, 0.6102], ["Si", 0.8347, 0.1699, 0.6113], ["C", 0.1696, 0.6692, 0.5981], ["C", 0.3344, 0.0026, 0.5977], ["C", 0.1702, 0.1725, 0.5977], ["C", 0.3367, 0.5033, 0.5972], ["C", 0.5003, 0.8401, 0.5979], ["C", 0.5002, 0.3361, 0.5984], ["C", 0.6682, 0.674, 0.599], ["C", 0.8366, 0.0036, 0.599], ["C", 0.6687, 0.1739, 0.5985], ["C", 0.8352, 0.5046, 0.5973], ["C", 0.0014, 0.8403, 0.598], ["C", 0.0025, 0.3373, 0.5986], ["Si", 0.1673, 0.6669, 0.5556], ["Si", 0.3337, 0.0003, 0.5553], ["Si", 0.1671, 0.1676, 0.5558], ["Si", 0.3339, 0.5001, 0.5554], ["Si", 0.5, 0.8346, 0.5557], ["Si", 0.4997, 0.3337, 0.5559], ["Si", 0.6668, 0.6683, 0.556], ["Si", 0.834, 0.0002, 0.5563], ["Si", 0.6669, 0.168, 0.5558], ["Si", 0.8333, 0.5003, 0.5554], ["Si", 0.9998, 0.8349, 0.5556], ["Si", 0.0003, 0.3338, 0.5558], ["C", 0.1667, 0.5, 0.5418], ["C", 0.3333, 0.8333, 0.5418], ["C", 0.1667, 1.0, 0.5418], ["C", 0.3333, 0.3333, 0.5418], ["C", 0.5, 0.6667, 0.5418], ["C", 0.5, 0.1667, 0.5418], ["C", 0.6667, 0.5, 0.5418], ["C", 0.8333, 0.8333, 0.5418], ["C", 0.6667, 1.0, 0.5418], ["C", 0.8333, 0.3333, 0.5418], ["C", 0.0, 0.6667, 0.5418], ["C", 0.0, 0.1667, 0.5418], ["Si", 0.1667, 0.5, 0.4995], ["Si", 0.3333, 0.8333, 0.4995], ["Si", 0.1667, 1.0, 0.4995], ["Si", 0.3333, 0.3333, 0.4995], ["Si", 0.5, 0.6667, 0.4995], ["Si", 0.5, 0.1667, 0.4995], ["Si", 0.6667, 0.5, 0.4995], ["Si", 0.8333, 0.8333, 0.4995], ["Si", 0.6667, 1.0, 0.4995], ["Si", 0.8333, 0.3333, 0.4995], ["Si", 0.0, 0.6667, 0.4995], ["Si", 0.0, 0.1667, 0.4995], ["C", 0.1667, 0.6667, 0.4854], ["C", 0.3333, 0.0, 0.4854], ["C", 0.1667, 0.1667, 0.4854], ["C", 0.3333, 0.5, 0.4854], ["C", 0.5, 0.8333, 0.4854], ["C", 0.5, 0.3333, 0.4854], ["C", 0.6667, 0.6667, 0.4854], ["C", 0.8333, 0.0, 0.4854], ["C", 0.6667, 0.1667, 0.4854], ["C", 0.8333, 0.5, 0.4854], ["C", 0.0, 0.8333, 0.4854], ["C", 0.0, 0.3333, 0.4854], ["Si", 0.1667, 0.6667, 0.4432], ["Si", 0.3333, 0.0, 0.4432], ["Si", 0.1667, 0.1667, 0.4432], ["Si", 0.3333, 0.5, 0.4432], ["Si", 0.5, 0.8333, 0.4432], ["Si", 0.5, 0.3333, 0.4432], ["Si", 0.6667, 0.6667, 0.4432], ["Si", 0.8333, 0.0, 0.4432], ["Si", 0.6667, 0.1667, 0.4432], ["Si", 0.8333, 0.5, 0.4432], ["Si", 0.0, 0.8333, 0.4432], ["Si", 0.0, 0.3333, 0.4432], ["C", 1.0, 0.5, 0.4293], ["C", 0.1667, 0.8333, 0.4293], ["C", 0.0, 0.0, 0.4293], ["C", 0.1667, 0.3333, 0.4293], ["C", 0.3333, 0.6667, 0.4293], ["C", 0.3333, 0.1667, 0.4293], ["C", 0.5, 0.5, 0.4293], ["C", 0.6667, 0.8333, 0.4293], ["C", 0.5, 1.0, 0.4293], ["C", 0.6667, 0.3333, 0.4293], ["C", 0.8333, 0.6667, 0.4293], ["C", 0.8333, 0.1667, 0.4293], ["Si", 1.0, 0.5, 0.387], ["Si", 0.1667, 0.8333, 0.387], ["Si", 0.0, 0.0, 0.387], ["Si", 0.1667, 0.3333, 0.387], ["Si", 0.3333, 0.6667, 0.387], ["Si", 0.3333, 0.1667, 0.387], ["Si", 0.5, 0.5, 0.387], ["Si", 0.6667, 0.8333, 0.387], ["Si", 0.5, 1.0, 0.387], ["Si", 0.6667, 0.3333, 0.387], ["Si", 0.8333, 0.6667, 0.387], ["Si", 0.8333, 0.1667, 0.387], ["C", 0.1667, 0.6667, 0.3729], ["C", 0.3333, 0.0, 0.3729], ["C", 0.1667, 0.1667, 0.3729], ["C", 0.3333, 0.5, 0.3729], ["C", 0.5, 0.8333, 0.3729], ["C", 0.5, 0.3333, 0.3729], ["C", 0.6667, 0.6667, 0.3729], ["C", 0.8333, 0.0, 0.3729], ["C", 0.6667, 0.1667, 0.3729], ["C", 0.8333, 0.5, 0.3729], ["C", 0.0, 0.8333, 0.3729], ["C", 0.0, 0.3333, 0.3729], ["H", 0.1667, 0.6667, 0.3491], ["H", 0.3333, 0.0, 0.3491], ["H", 0.1667, 0.1667, 0.3491], ["H", 0.3333, 0.5, 0.3491], ["H", 0.5, 0.8333, 0.3491], ["H", 0.5, 0.3333, 0.3491], ["H", 0.6667, 0.6667, 0.3491], ["H", 0.8333, 0.0, 0.3491], ["H", 0.6667, 0.1667, 0.3491], ["H", 0.8333, 0.5, 0.3491], ["H", 0.0, 0.8333, 0.3491], ["H", 0.0, 0.3333, 0.3491], ["Si", 0.9948, 0.4999, 1.0], ["Si", 0.1642, 0.8333, 0.9987], ["Si", 0.9995, 0.9965, 0.9987], ["Si", 0.1596, 0.3299, 0.9997], ["Si", 0.3363, 0.6749, 0.9994], ["Si", 0.3319, 0.1719, 0.998], ["Si", 0.5027, 0.5037, 0.999], ["Si", 0.6679, 0.8372, 0.001], ["Si", 0.5015, 0.0017, 0.0025], ["Si", 0.6625, 0.3295, 0.0014], ["Si", 0.8331, 0.6704, 0.0006], ["Si", 0.8334, 0.1673, 0.9998], ["C", 0.1657, 0.6674, 0.013], ["C", 0.3316, 0.0026, 0.0122], ["C", 0.1647, 0.1664, 0.0134], ["C", 0.3314, 0.5013, 0.0115], ["C", 0.4998, 0.8346, 0.0154], ["C", 0.4981, 0.3349, 0.0136], ["C", 0.6665, 0.6688, 0.0141], ["C", 0.8366, 0.0032, 0.0136], ["C", 0.6686, 0.1674, 0.0151], ["C", 0.8293, 0.5002, 0.0139], ["C", 0.0007, 0.8336, 0.0144], ["C", 0.9976, 0.3343, 0.0137], ["Si", 0.1666, 0.6671, 0.0558], ["Si", 0.3323, 0.0005, 0.0556], ["Si", 0.1662, 0.1664, 0.0558], ["Si", 0.333, 0.5002, 0.0554], ["Si", 0.4997, 0.8331, 0.0569], ["Si", 0.4993, 0.3336, 0.056], ["Si", 0.6666, 0.6667, 0.0563], ["Si", 0.8343, 0.0009, 0.056], ["Si", 0.6675, 0.1668, 0.0569], ["Si", 0.8326, 0.5003, 0.0563], ["Si", 0.0004, 0.8336, 0.0563], ["Si", 0.9996, 0.3332, 0.0562], ["C", 0.1667, 0.5, 0.0702], ["C", 0.3333, 0.8333, 0.0702], ["C", 0.1667, 1.0, 0.0702], ["C", 0.3333, 0.3333, 0.0702], ["C", 0.5, 0.6667, 0.0702], ["C", 0.5, 0.1667, 0.0702], ["C", 0.6667, 0.5, 0.0702], ["C", 0.8333, 0.8333, 0.0702], ["C", 0.6667, 1.0, 0.0702], ["C", 0.8333, 0.3333, 0.0702], ["C", 0.0, 0.6667, 0.0702], ["C", 0.0, 0.1667, 0.0702], ["Si", 0.1667, 0.5, 0.1124], ["Si", 0.3333, 0.8333, 0.1124], ["Si", 0.1667, 1.0, 0.1124], ["Si", 0.3333, 0.3333, 0.1124], ["Si", 0.5, 0.6667, 0.1124], ["Si", 0.5, 0.1667, 0.1124], ["Si", 0.6667, 0.5, 0.1124], ["Si", 0.8333, 0.8333, 0.1124], ["Si", 0.6667, 1.0, 0.1124], ["Si", 0.8333, 0.3333, 0.1124], ["Si", 0.0, 0.6667, 0.1124], ["Si", 0.0, 0.1667, 0.1124], ["C", 0.1667, 0.6667, 0.1265], ["C", 0.3333, 0.0, 0.1265], ["C", 0.1667, 0.1667, 0.1265], ["C", 0.3333, 0.5, 0.1265], ["C", 0.5, 0.8333, 0.1265], ["C", 0.5, 0.3333, 0.1265], ["C", 0.6667, 0.6667, 0.1265], ["C", 0.8333, 0.0, 0.1265], ["C", 0.6667, 0.1667, 0.1265], ["C", 0.8333, 0.5, 0.1265], ["C", 0.0, 0.8333, 0.1265], ["C", 0.0, 0.3333, 0.1265], ["Si", 0.1667, 0.6667, 0.1687], ["Si", 0.3333, 0.0, 0.1687], ["Si", 0.1667, 0.1667, 0.1687], ["Si", 0.3333, 0.5, 0.1687], ["Si", 0.5, 0.8333, 0.1687], ["Si", 0.5, 0.3333, 0.1687], ["Si", 0.6667, 0.6667, 0.1687], ["Si", 0.8333, 0.0, 0.1687], ["Si", 0.6667, 0.1667, 0.1687], ["Si", 0.8333, 0.5, 0.1687], ["Si", 0.0, 0.8333, 0.1687], ["Si", 0.0, 0.3333, 0.1687], ["C", 1.0, 0.5, 0.1826], ["C", 0.1667, 0.8333, 0.1826], ["C", 0.0, 0.0, 0.1826], ["C", 0.1667, 0.3333, 0.1826], ["C", 0.3333, 0.6667, 0.1826], ["C", 0.3333, 0.1667, 0.1826], ["C", 0.5, 0.5, 0.1826], ["C", 0.6667, 0.8333, 0.1826], ["C", 0.5, 1.0, 0.1826], ["C", 0.6667, 0.3333, 0.1826], ["C", 0.8333, 0.6667, 0.1826], ["C", 0.8333, 0.1667, 0.1826], ["Si", 1.0, 0.5, 0.2249], ["Si", 0.1667, 0.8333, 0.2249], ["Si", 0.0, 0.0, 0.2249], ["Si", 0.1667, 0.3333, 0.2249], ["Si", 0.3333, 0.6667, 0.2249], ["Si", 0.3333, 0.1667, 0.2249], ["Si", 0.5, 0.5, 0.2249], ["Si", 0.6667, 0.8333, 0.2249], ["Si", 0.5, 1.0, 0.2249], ["Si", 0.6667, 0.3333, 0.2249], ["Si", 0.8333, 0.6667, 0.2249], ["Si", 0.8333, 0.1667, 0.2249], ["C", 0.1667, 0.6667, 0.239], ["C", 0.3333, 0.0, 0.239], ["C", 0.1667, 0.1667, 0.239], ["C", 0.3333, 0.5, 0.239], ["C", 0.5, 0.8333, 0.239], ["C", 0.5, 0.3333, 0.239], ["C", 0.6667, 0.6667, 0.239], ["C", 0.8333, 0.0, 0.239], ["C", 0.6667, 0.1667, 0.239], ["C", 0.8333, 0.5, 0.239], ["C", 0.0, 0.8333, 0.239], ["C", 0.0, 0.3333, 0.239], ["H", 0.1667, 0.6667, 0.2629], ["H", 0.3333, 0.0, 0.2629], ["H", 0.1667, 0.1667, 0.2629], ["H", 0.3333, 0.5, 0.2629], ["H", 0.5, 0.8333, 0.2629], ["H", 0.5, 0.3333, 0.2629], ["H", 0.6667, 0.6667, 0.2629], ["H", 0.8333, 0.0, 0.2629], ["H", 0.6667, 0.1667, 0.2629], ["H", 0.8333, 0.5, 0.2629], ["H", 0.0, 0.8333, 0.2629], ["H", 0.0, 0.3333, 0.2629], ["O", 0.6955, 0.7588, 0.8117], ["O", 0.9995, 0.9784, 0.9624], ["O", 0.5928, 0.9509, 0.6994], ["O", 0.3273, 0.8242, 0.6851], ["Lu", 0.1088, 0.2073, 0.8246], ["O", 0.3345, 0.4256, 0.9156], ["Al", 0.2295, 0.3024, 0.7259], ["Al", 0.2035, 0.6752, 0.708], ["O", 0.4809, 0.603, 0.8644], ["O", 0.8533, 0.0737, 0.9049], ["O", 0.836, 0.4146, 0.8147], ["O", 0.8284, 0.1704, 0.6478], ["O", 0.2687, 0.6371, 0.8926], ["O", 0.7208, 0.0642, 0.8045], ["Al", 0.969, 0.7059, 0.8779], ["O", 0.3939, 0.649, 0.7896], ["Al", 0.3498, 0.5061, 0.675], ["Al", 0.0235, 0.3926, 0.7685], ["O", 0.6681, 0.3654, 0.6492], ["O", 0.3264, 0.2266, 0.745], ["O", 0.581, 0.4309, 0.8425], ["O", 0.4531, 0.06, 0.7384], ["O", 0.9608, 0.7887, 0.8064], ["Al", 0.8843, 0.3468, 0.8872], ["Lu", 0.748, 0.5499, 0.8063], ["O", 0.0267, 0.6646, 0.7023], ["O", 0.6406, 0.5406, 0.9064], ["Al", 0.8693, 0.8631, 0.8275], ["Al", 0.5162, 0.342, 0.7536], ["Lu", 0.0028, 0.3269, 0.6806], ["O", 0.1078, 0.5746, 0.7861], ["O", 0.6798, 0.3714, 0.7372], ["O", 0.0024, 0.5176, 0.6485], ["Al", 0.281, 0.0442, 0.7368], ["O", 0.0761, 0.1942, 0.7028], ["O", 0.6559, 0.307, 0.9648], ["Al", 0.1862, 0.1569, 0.6752], ["O", 0.9877, 0.8731, 0.9038], ["O", 0.6465, 0.8633, 0.6493], ["Al", 0.8042, 0.0222, 0.7703], ["Lu", 0.5532, 0.8455, 0.8126], ["O", 0.8313, 0.173, 0.9616], ["O", 0.8142, 0.6987, 0.8571], ["O", 0.3605, 0.6564, 0.6476], ["O", 0.1481, 0.8213, 0.9615], ["O", 0.8483, 0.9083, 0.7456], ["O", 0.1916, 0.3947, 0.755], ["Al", 0.2801, 0.7133, 0.7781], ["O", 0.5521, 0.3295, 0.7908], ["O", 0.9823, 0.4952, 0.9637], ["O", 0.6627, 0.8456, 0.9654], ["O", 0.7909, 0.2025, 0.8603], ["Al", 0.2546, 0.2682, 0.9392], ["O", 0.6077, 0.8936, 0.7587], ["Al", 0.8117, 0.2378, 0.8197], ["O", 0.9482, 0.0151, 0.7953], ["Al", 0.0031, 0.6739, 0.6641], ["Al", 0.6624, 0.1608, 0.9435], ["O", 0.5871, 0.0093, 0.917], ["O", 0.1119, 0.1712, 0.9139], ["O", 0.5131, 0.5118, 0.6489], ["Al", 0.9958, 0.8254, 0.9422], ["O", 0.523, 0.0077, 0.9662], ["O", 0.3198, 0.1394, 0.6484], ["O", 0.5278, 0.7346, 0.9176], ["Al", 0.7786, 0.2803, 0.734], ["O", 0.2847, 0.1335, 0.8303], ["Lu", 0.7752, 0.4914, 0.9343], ["O", 0.9219, 0.5092, 0.8717], ["O", 0.0383, 0.3797, 0.9118], ["O", 0.9955, 0.3093, 0.8058], ["O", 0.5673, 0.8951, 0.8624], ["O", 0.311, 0.7577, 0.7401], ["O", 0.7774, 0.2388, 0.6968], ["O", 0.8414, 0.6802, 0.9637], ["O", 0.3364, 0.3483, 0.6927], ["O", 0.3197, 0.3682, 0.8074], ["Al", 0.493, 0.9223, 0.7343], ["O", 0.8368, 0.6622, 0.7575], ["Al", 0.6683, 0.5157, 0.6664], ["Lu", 0.6566, 0.7095, 0.732], ["O", 0.1541, 0.8328, 0.6471], ["Al", 0.977, 0.2099, 0.9338], ["Al", 0.3577, 0.4825, 0.7775], ["O", 0.9826, 0.662, 0.9175], ["Al", 0.8522, 0.5588, 0.7284], ["O", 0.1827, 0.349, 0.6484], ["Al", 0.4567, 0.7313, 0.8819], ["Al", 0.3128, 0.9738, 0.6691], ["Al", 0.2123, 0.4465, 0.8904], ["Al", 0.9818, 0.024, 0.8921], ["O", 0.197, 0.5152, 0.6956], ["O", 0.1462, 0.9333, 0.7627], ["O", 0.5123, 0.5067, 0.9626], ["Al", 0.4892, 0.7975, 0.6744], ["O", 0.5035, 0.027, 0.6496], ["O", 0.1362, 0.3055, 0.9624], ["Lu", 0.0634, 0.535, 0.8338], ["O", 0.7326, 0.5849, 0.7017], ["O", 0.7518, 0.2931, 0.9147], ["O", 0.8605, 0.2016, 0.7552], ["Lu", 0.1509, 0.6325, 0.9345], ["Al", 0.5124, 0.5665, 0.9265], ["Al", 0.4341, 0.3041, 0.8206], ["O", 0.8412, 0.6611, 0.6478], ["O", 0.968, 0.0127, 0.8532], ["Al", 0.6267, 0.5729, 0.8671], ["O", 0.9444, 0.4527, 0.7381], ["O", 0.4907, 0.6609, 0.6968], ["Al", 0.694, 0.043, 0.8843], ["O", 0.1135, 0.7597, 0.8516], ["O", 0.3512, 0.7086, 0.9624], ["O", 0.3293, 0.1904, 0.9616], ["O", 0.2331, 0.0312, 0.6976], ["O", 0.3489, 0.8598, 0.8027], ["Al", 0.6764, 0.0918, 0.6729], ["Lu", 0.196, 0.9166, 0.8158], ["Al", 0.9563, 0.8619, 0.769], ["O", 0.1314, 0.3841, 0.856], ["O", 0.5053, 0.5071, 0.7546], ["O", 0.0339, 0.037, 0.6501], ["Al", 0.5316, 0.8595, 0.9448]]}, "structure_after_r2scan": {"lattice_angstrom": [[9.228, 5.328, 0.0], [-9.228, 5.328, 0.0], [0.0, 0.0, 44.785]], "sites_fractional": [["Si", 0.0003, 0.5008, 0.6116], ["Si", 0.1653, 0.8324, 0.61], ["Si", 0.007, 0.0074, 0.6143], ["Si", 0.1713, 0.3359, 0.6117], ["Si", 0.3384, 0.6647, 0.6116], ["Si", 0.3321, 0.1638, 0.6121], ["Si", 0.5011, 0.5005, 0.6117], ["Si", 0.6655, 0.843, 0.6139], ["Si", 0.5011, 0.0045, 0.6119], ["Si", 0.6679, 0.3384, 0.613], ["Si", 0.8354, 0.6692, 0.6107], ["Si", 0.8355, 0.1677, 0.611], ["C", 0.1695, 0.6663, 0.5982], ["C", 0.3335, 0.9992, 0.5977], ["C", 0.1697, 0.1695, 0.5977], ["C", 0.3362, 0.5, 0.597], ["C", 0.4996, 0.8369, 0.598], ["C", 0.4994, 0.3326, 0.5983], ["C", 0.6677, 0.6722, 0.5996], ["C", 0.8362, 0.0009, 0.5988], ["C", 0.668, 0.1703, 0.5986], ["C", 0.8346, 0.5019, 0.5973], ["C", 0.0006, 0.8366, 0.598], ["C", 0.0024, 0.3352, 0.5984], ["Si", 0.1673, 0.6663, 0.5557], ["Si", 0.3335, 0.9997, 0.5555], ["Si", 0.1672, 0.1672, 0.5559], ["Si", 0.3338, 0.4994, 0.5554], ["Si", 0.4999, 0.8341, 0.5558], ["Si", 0.4993, 0.3328, 0.556], ["Si", 0.6668, 0.6682, 0.5563], ["Si", 0.8339, 0.9994, 0.5563], ["Si", 0.6666, 0.1674, 0.556], ["Si", 0.8333, 0.4998, 0.5555], ["Si", 0.9997, 0.8342, 0.5557], ["Si", 0.0004, 0.3336, 0.5558], ["C", 0.1667, 0.5, 0.5418], ["C", 0.3333, 0.8333, 0.5418], ["C", 0.1667, 1.0, 0.5418], ["C", 0.3333, 0.3333, 0.5418], ["C", 0.5, 0.6667, 0.5418], ["C", 0.5, 0.1667, 0.5418], ["C", 0.6667, 0.5, 0.5418], ["C", 0.8333, 0.8333, 0.5418], ["C", 0.6667, 1.0, 0.5418], ["C", 0.8333, 0.3333, 0.5418], ["C", 0.0, 0.6667, 0.5418], ["C", 0.0, 0.1667, 0.5418], ["Si", 0.1667, 0.5, 0.4995], ["Si", 0.3333, 0.8333, 0.4995], ["Si", 0.1667, 1.0, 0.4995], ["Si", 0.3333, 0.3333, 0.4995], ["Si", 0.5, 0.6667, 0.4995], ["Si", 0.5, 0.1667, 0.4995], ["Si", 0.6667, 0.5, 0.4995], ["Si", 0.8333, 0.8333, 0.4995], ["Si", 0.6667, 1.0, 0.4995], ["Si", 0.8333, 0.3333, 0.4995], ["Si", 0.0, 0.6667, 0.4995], ["Si", 0.0, 0.1667, 0.4995], ["C", 0.1667, 0.6667, 0.4854], ["C", 0.3333, 0.0, 0.4854], ["C", 0.1667, 0.1667, 0.4854], ["C", 0.3333, 0.5, 0.4854], ["C", 0.5, 0.8333, 0.4854], ["C", 0.5, 0.3333, 0.4854], ["C", 0.6667, 0.6667, 0.4854], ["C", 0.8333, 0.0, 0.4854], ["C", 0.6667, 0.1667, 0.4854], ["C", 0.8333, 0.5, 0.4854], ["C", 0.0, 0.8333, 0.4854], ["C", 0.0, 0.3333, 0.4854], ["Si", 0.1667, 0.6667, 0.4432], ["Si", 0.3333, 0.0, 0.4432], ["Si", 0.1667, 0.1667, 0.4432], ["Si", 0.3333, 0.5, 0.4432], ["Si", 0.5, 0.8333, 0.4432], ["Si", 0.5, 0.3333, 0.4432], ["Si", 0.6667, 0.6667, 0.4432], ["Si", 0.8333, 0.0, 0.4432], ["Si", 0.6667, 0.1667, 0.4432], ["Si", 0.8333, 0.5, 0.4432], ["Si", 0.0, 0.8333, 0.4432], ["Si", 0.0, 0.3333, 0.4432], ["C", 1.0, 0.5, 0.4293], ["C", 0.1667, 0.8333, 0.4293], ["C", 0.0, 0.0, 0.4293], ["C", 0.1667, 0.3333, 0.4293], ["C", 0.3333, 0.6667, 0.4293], ["C", 0.3333, 0.1667, 0.4293], ["C", 0.5, 0.5, 0.4293], ["C", 0.6667, 0.8333, 0.4293], ["C", 0.5, 1.0, 0.4293], ["C", 0.6667, 0.3333, 0.4293], ["C", 0.8333, 0.6667, 0.4293], ["C", 0.8333, 0.1667, 0.4293], ["Si", 1.0, 0.5, 0.387], ["Si", 0.1667, 0.8333, 0.387], ["Si", 0.0, 0.0, 0.387], ["Si", 0.1667, 0.3333, 0.387], ["Si", 0.3333, 0.6667, 0.387], ["Si", 0.3333, 0.1667, 0.387], ["Si", 0.5, 0.5, 0.387], ["Si", 0.6667, 0.8333, 0.387], ["Si", 0.5, 1.0, 0.387], ["Si", 0.6667, 0.3333, 0.387], ["Si", 0.8333, 0.6667, 0.387], ["Si", 0.8333, 0.1667, 0.387], ["C", 0.1667, 0.6667, 0.3729], ["C", 0.3333, 0.0, 0.3729], ["C", 0.1667, 0.1667, 0.3729], ["C", 0.3333, 0.5, 0.3729], ["C", 0.5, 0.8333, 0.3729], ["C", 0.5, 0.3333, 0.3729], ["C", 0.6667, 0.6667, 0.3729], ["C", 0.8333, 0.0, 0.3729], ["C", 0.6667, 0.1667, 0.3729], ["C", 0.8333, 0.5, 0.3729], ["C", 0.0, 0.8333, 0.3729], ["C", 0.0, 0.3333, 0.3729], ["H", 0.1667, 0.6667, 0.3491], ["H", 0.3333, 0.0, 0.3491], ["H", 0.1667, 0.1667, 0.3491], ["H", 0.3333, 0.5, 0.3491], ["H", 0.5, 0.8333, 0.3491], ["H", 0.5, 0.3333, 0.3491], ["H", 0.6667, 0.6667, 0.3491], ["H", 0.8333, 0.0, 0.3491], ["H", 0.6667, 0.1667, 0.3491], ["H", 0.8333, 0.5, 0.3491], ["H", 0.0, 0.8333, 0.3491], ["H", 0.0, 0.3333, 0.3491], ["Si", 0.9941, 0.4958, 0.0001], ["Si", 0.163, 0.8295, 0.9986], ["Si", 0.9983, 0.9932, 0.9989], ["Si", 0.1587, 0.3256, 0.9997], ["Si", 0.335, 0.6713, 0.9995], ["Si", 0.3312, 0.1682, 0.9983], ["Si", 0.5022, 0.5004, 0.9989], ["Si", 0.6665, 0.8337, 0.0008], ["Si", 0.5, 0.9981, 0.0023], ["Si", 0.661, 0.3253, 0.0015], ["Si", 0.8319, 0.667, 0.0007], ["Si", 0.8321, 0.1635, 0.9999], ["C", 0.1647, 0.6643, 0.0132], ["C", 0.3307, 0.9992, 0.0124], ["C", 0.1638, 0.1631, 0.0136], ["C", 0.3305, 0.498, 0.0114], ["C", 0.4987, 0.8317, 0.0155], ["C", 0.4976, 0.332, 0.0138], ["C", 0.6656, 0.6661, 0.0142], ["C", 0.8352, 0.9998, 0.0137], ["C", 0.6673, 0.1638, 0.0152], ["C", 0.8283, 0.4969, 0.0138], ["C", 0.9997, 0.8304, 0.0144], ["C", 0.9969, 0.3307, 0.0138], ["Si", 0.1664, 0.6665, 0.0557], ["Si", 0.3321, 0.9998, 0.0556], ["Si", 0.166, 0.1657, 0.0558], ["Si", 0.3327, 0.4996, 0.0552], ["Si", 0.4995, 0.8327, 0.0567], ["Si", 0.4993, 0.3332, 0.056], ["Si", 0.6665, 0.6664, 0.0561], ["Si", 0.8341, 0.0003, 0.0559], ["Si", 0.6674, 0.1662, 0.0568], ["Si", 0.8323, 0.4996, 0.0561], ["Si", 0.0002, 0.833, 0.0562], ["Si", 0.9993, 0.3325, 0.0561], ["C", 0.1667, 0.5, 0.0702], ["C", 0.3333, 0.8333, 0.0702], ["C", 0.1667, 1.0, 0.0702], ["C", 0.3333, 0.3333, 0.0702], ["C", 0.5, 0.6667, 0.0702], ["C", 0.5, 0.1667, 0.0702], ["C", 0.6667, 0.5, 0.0702], ["C", 0.8333, 0.8333, 0.0702], ["C", 0.6667, 1.0, 0.0702], ["C", 0.8333, 0.3333, 0.0702], ["C", 0.0, 0.6667, 0.0702], ["C", 0.0, 0.1667, 0.0702], ["Si", 0.1667, 0.5, 0.1124], ["Si", 0.3333, 0.8333, 0.1124], ["Si", 0.1667, 1.0, 0.1124], ["Si", 0.3333, 0.3333, 0.1124], ["Si", 0.5, 0.6667, 0.1124], ["Si", 0.5, 0.1667, 0.1124], ["Si", 0.6667, 0.5, 0.1124], ["Si", 0.8333, 0.8333, 0.1124], ["Si", 0.6667, 1.0, 0.1124], ["Si", 0.8333, 0.3333, 0.1124], ["Si", 0.0, 0.6667, 0.1124], ["Si", 0.0, 0.1667, 0.1124], ["C", 0.1667, 0.6667, 0.1265], ["C", 0.3333, 0.0, 0.1265], ["C", 0.1667, 0.1667, 0.1265], ["C", 0.3333, 0.5, 0.1265], ["C", 0.5, 0.8333, 0.1265], ["C", 0.5, 0.3333, 0.1265], ["C", 0.6667, 0.6667, 0.1265], ["C", 0.8333, 0.0, 0.1265], ["C", 0.6667, 0.1667, 0.1265], ["C", 0.8333, 0.5, 0.1265], ["C", 0.0, 0.8333, 0.1265], ["C", 0.0, 0.3333, 0.1265], ["Si", 0.1667, 0.6667, 0.1687], ["Si", 0.3333, 0.0, 0.1687], ["Si", 0.1667, 0.1667, 0.1687], ["Si", 0.3333, 0.5, 0.1687], ["Si", 0.5, 0.8333, 0.1687], ["Si", 0.5, 0.3333, 0.1687], ["Si", 0.6667, 0.6667, 0.1687], ["Si", 0.8333, 0.0, 0.1687], ["Si", 0.6667, 0.1667, 0.1687], ["Si", 0.8333, 0.5, 0.1687], ["Si", 0.0, 0.8333, 0.1687], ["Si", 0.0, 0.3333, 0.1687], ["C", 1.0, 0.5, 0.1826], ["C", 0.1667, 0.8333, 0.1826], ["C", 0.0, 0.0, 0.1826], ["C", 0.1667, 0.3333, 0.1826], ["C", 0.3333, 0.6667, 0.1826], ["C", 0.3333, 0.1667, 0.1826], ["C", 0.5, 0.5, 0.1826], ["C", 0.6667, 0.8333, 0.1826], ["C", 0.5, 1.0, 0.1826], ["C", 0.6667, 0.3333, 0.1826], ["C", 0.8333, 0.6667, 0.1826], ["C", 0.8333, 0.1667, 0.1826], ["Si", 1.0, 0.5, 0.2249], ["Si", 0.1667, 0.8333, 0.2249], ["Si", 0.0, 0.0, 0.2249], ["Si", 0.1667, 0.3333, 0.2249], ["Si", 0.3333, 0.6667, 0.2249], ["Si", 0.3333, 0.1667, 0.2249], ["Si", 0.5, 0.5, 0.2249], ["Si", 0.6667, 0.8333, 0.2249], ["Si", 0.5, 1.0, 0.2249], ["Si", 0.6667, 0.3333, 0.2249], ["Si", 0.8333, 0.6667, 0.2249], ["Si", 0.8333, 0.1667, 0.2249], ["C", 0.1667, 0.6667, 0.239], ["C", 0.3333, 0.0, 0.239], ["C", 0.1667, 0.1667, 0.239], ["C", 0.3333, 0.5, 0.239], ["C", 0.5, 0.8333, 0.239], ["C", 0.5, 0.3333, 0.239], ["C", 0.6667, 0.6667, 0.239], ["C", 0.8333, 0.0, 0.239], ["C", 0.6667, 0.1667, 0.239], ["C", 0.8333, 0.5, 0.239], ["C", 0.0, 0.8333, 0.239], ["C", 0.0, 0.3333, 0.239], ["H", 0.1667, 0.6667, 0.2629], ["H", 0.3333, 0.0, 0.2629], ["H", 0.1667, 0.1667, 0.2629], ["H", 0.3333, 0.5, 0.2629], ["H", 0.5, 0.8333, 0.2629], ["H", 0.5, 0.3333, 0.2629], ["H", 0.6667, 0.6667, 0.2629], ["H", 0.8333, 0.0, 0.2629], ["H", 0.6667, 0.1667, 0.2629], ["H", 0.8333, 0.5, 0.2629], ["H", 0.0, 0.8333, 0.2629], ["H", 0.0, 0.3333, 0.2629], ["O", 0.6946, 0.7401, 0.8119], ["O", 0.9977, 0.974, 0.9627], ["O", 0.5866, 0.93, 0.7005], ["O", 0.3226, 0.8105, 0.6855], ["Lu", 0.1082, 0.1872, 0.8244], ["O", 0.3299, 0.4129, 0.9158], ["Al", 0.2274, 0.2843, 0.7256], ["Al", 0.1997, 0.6615, 0.7083], ["O", 0.4816, 0.5926, 0.8637], ["O", 0.8483, 0.0558, 0.9052], ["O", 0.8354, 0.3944, 0.8148], ["O", 0.8328, 0.1654, 0.6473], ["O", 0.2617, 0.6181, 0.8921], ["O", 0.7209, 0.0432, 0.8056], ["Al", 0.968, 0.6883, 0.8775], ["O", 0.3901, 0.6259, 0.7895], ["Al", 0.3455, 0.491, 0.6747], ["Al", 0.0192, 0.3701, 0.768], ["O", 0.6684, 0.3605, 0.649], ["O", 0.3234, 0.2078, 0.7447], ["O", 0.5789, 0.415, 0.8424], ["O", 0.4492, 0.0413, 0.7395], ["O", 0.9589, 0.7684, 0.8065], ["Al", 0.8773, 0.3323, 0.8873], ["Lu", 0.7478, 0.5307, 0.8062], ["O", 0.0235, 0.6516, 0.7027], ["O", 0.635, 0.5286, 0.9061], ["Al", 0.8686, 0.8445, 0.8276], ["Al", 0.5143, 0.3215, 0.753], ["Lu", 0.0, 0.3151, 0.6812], ["O", 0.1022, 0.5519, 0.7853], ["O", 0.6773, 0.3509, 0.7361], ["O", 0.0005, 0.5119, 0.6486], ["Al", 0.2775, 0.0253, 0.7369], ["O", 0.0736, 0.1795, 0.7025], ["O", 0.6536, 0.2997, 0.9651], ["Al", 0.1834, 0.1415, 0.6752], ["O", 0.9888, 0.8626, 0.9045], ["O", 0.647, 0.8717, 0.65], ["Al", 0.802, 0.0022, 0.771], ["Lu", 0.5504, 0.8238, 0.8128], ["O", 0.828, 0.1653, 0.9617], ["O", 0.8137, 0.6823, 0.8574], ["O", 0.3623, 0.6498, 0.6473], ["O", 0.145, 0.8144, 0.9615], ["O", 0.8437, 0.8871, 0.7462], ["O", 0.1885, 0.3743, 0.7548], ["Al", 0.2759, 0.6894, 0.778], ["O", 0.5522, 0.3124, 0.7903], ["O", 0.9825, 0.489, 0.9639], ["O", 0.6603, 0.84, 0.9653], ["O", 0.7877, 0.1863, 0.8608], ["Al", 0.2493, 0.2557, 0.9394], ["O", 0.6038, 0.8749, 0.7598], ["Al", 0.8116, 0.2182, 0.82], ["O", 0.9477, 0.9952, 0.7954], ["Al", 0.0015, 0.6669, 0.6646], ["Al", 0.6591, 0.1529, 0.9435], ["O", 0.5863, 0.0003, 0.917], ["O", 0.1083, 0.1589, 0.9139], ["O", 0.5106, 0.5035, 0.6489], ["Al", 0.9939, 0.8198, 0.9427], ["O", 0.5202, 0.0012, 0.966], ["O", 0.3179, 0.1313, 0.6484], ["O", 0.5208, 0.7222, 0.9177], ["Al", 0.7739, 0.2569, 0.7333], ["O", 0.2859, 0.1145, 0.8304], ["Lu", 0.7697, 0.4833, 0.9348], ["O", 0.923, 0.4943, 0.8708], ["O", 0.0301, 0.3622, 0.9119], ["O", 0.9948, 0.289, 0.8056], ["O", 0.5613, 0.8796, 0.8626], ["O", 0.3096, 0.7395, 0.7403], ["O", 0.7731, 0.2074, 0.6967], ["O", 0.8407, 0.6751, 0.9638], ["O", 0.3333, 0.3334, 0.6924], ["O", 0.3183, 0.3464, 0.807], ["Al", 0.4907, 0.9046, 0.7354], ["O", 0.8331, 0.6404, 0.7577], ["Al", 0.6659, 0.507, 0.6663], ["Lu", 0.6525, 0.6907, 0.7321], ["O", 0.153, 0.8256, 0.6473], ["Al", 0.9713, 0.1939, 0.934], ["Al", 0.3547, 0.4603, 0.7772], ["O", 0.977, 0.6465, 0.9172], ["Al", 0.8479, 0.5381, 0.7281], ["O", 0.1828, 0.3455, 0.6483], ["Al", 0.4502, 0.7149, 0.8817], ["Al", 0.3144, 0.9635, 0.6692], ["Al", 0.2027, 0.427, 0.8909], ["Al", 0.9792, 0.0099, 0.8922], ["O", 0.1963, 0.5041, 0.6955], ["O", 0.1431, 0.9129, 0.7625], ["O", 0.5144, 0.5024, 0.9627], ["Al", 0.4811, 0.7818, 0.6752], ["O", 0.4998, 0.0162, 0.6499], ["O", 0.133, 0.2962, 0.9625], ["Lu", 0.0637, 0.5166, 0.8337], ["O", 0.7304, 0.5695, 0.7019], ["O", 0.7462, 0.2855, 0.9147], ["O", 0.8558, 0.1821, 0.7559], ["Lu", 0.1475, 0.6229, 0.9343], ["Al", 0.5074, 0.5545, 0.9263], ["Al", 0.4345, 0.285, 0.8203], ["O", 0.8399, 0.6569, 0.6483], ["O", 0.9659, 0.9945, 0.8534], ["Al", 0.6245, 0.5587, 0.8666], ["O", 0.9415, 0.4297, 0.7363], ["O", 0.4891, 0.645, 0.6962], ["Al", 0.69, 0.026, 0.8842], ["O", 0.1145, 0.7451, 0.852], ["O", 0.348, 0.703, 0.9625], ["O", 0.3278, 0.1834, 0.962], ["O", 0.2315, 0.0172, 0.6976], ["O", 0.3423, 0.8325, 0.8034], ["Al", 0.6804, 0.0596, 0.6718], ["Lu", 0.1946, 0.8971, 0.8159], ["Al", 0.9533, 0.841, 0.7691], ["O", 0.1291, 0.3639, 0.8561], ["O", 0.5016, 0.4859, 0.7539], ["O", 0.0318, 0.0282, 0.6498], ["Al", 0.5284, 0.8509, 0.9446]]}, "definitions": "The barrier for holes is the channel's valence edge less the insulator's, and that for electrons is the insulator's conduction edge less the channel's. By our own rule, the glass's valence edge passes over one filled level for every 20 anions, which in oxides usually puts it 0.2 to 0.7 eV under the highest, and with nitrogen can put it further. Its conduction edge passes over up to as many empty levels that are spread over fewer than ten atoms.", "run_times": ["r²SCAN and HSE06 on the channel's crystal (8 atoms): 8 s on 16 vCPUs (Intel Xeon).", "melt, quench and vibrations of the glass with PET-MAD, 6 runs (115 atoms): 2,633 to 2,758 s each on 4 vCPUs (AMD EPYC).", "r²SCAN relaxation of the glass in the DFT code, 6 runs (115 atoms): 88 to 269 s each on 16 vCPUs (AMD EPYC).", "levels of the glass in the DFT code, once with HSE06 and twice with dielectric-dependent PBE0, 6 runs (115 atoms): 212 to 676 s each on 16 vCPUs (AMD EPYC, Intel Xeon).", "melt and quench of the insulator on the channel with PET-MAD, 10 runs (290 atoms): 1,516 to 2,910 s each on 16 vCPUs (AMD EPYC).", "r²SCAN relaxation of the stack in the DFT code, 10 runs (386 atoms): 184 to 541 s each on 16 vCPUs (Intel Xeon)."]}